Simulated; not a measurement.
{"title": "The residual resistivity of Ir (fcc) with Ag on sites of Ir, 12.0 for each 100 of all its sites", "composition, at.%": {"Ir": 88.0, "Ag": 12.0}, "the perfect crystal": "Ir (fcc), Fm-3m (225)", "series": ["The residual resistivity of Ir (fcc) with Ag on sites of Ir", "The residual resistivity of Ir (fcc) with defects, about 12 for each 100 of all the crystal's sites", "The residual resistivity of metals with Ag on sites of the host, about 12 for each 100 of all the crystal's sites"], "method": "The Kubo–Greenwood formula, summed by our own script on the levels and velocities of plane-wave PAW DFT in VASP 6.6.1, in r²SCAN, PBEsol and LDA, all on structures that PBEsol relaxed at 400 eV on 2×2×2 k-points. Each method has one self-consistent run on each cell, on 8 other inequivalent k-points, at 400 eV, with a Gaussian smearing of 0.1 eV and the PBE PAW datasets Ag and Ir. The runs have no spin, and no moments were tried. A periodic cell conducts perfectly by itself, so each one's conductivity, as a mean over directions, was summed with an added scattering rate η of 0.1 to 0.5 eV (a Lorentzian's half width), and fitted to 1/(ρ + aη) + cη. The result is the cells' mean ρ, and the extrapolation is our own. The atoms are at rest, so it leaves out phonons, as well as grain boundaries, surfaces, spin–orbit coupling and localisation beyond the cell.", "structures found by": "Three supercells of different shapes each had 208 Ir sites. In each, 25 random Ir atoms were replaced by Ag. Each cell was shaken and relaxed on the learned potential PET-MAD, and PBEsol then relaxed its atoms and its cell. The disorder is frozen in, and wasn't annealed. We didn't calculate whether the crystal would hold so much, or would hold it in this form, so a real film may instead have other defects, clusters or a second phase.", "our tests": "We compared about 680 of our results with about 3 defects for each 100 sites, in PBEsol, with the dilute limit by another method and program, which they needn't match exactly. In hosts with ample carriers, about 530 defects with no spin gave a median of 0.99 times that limit, with four fifths between 0.78 and 1.22 times, and all between 0.3 and 2.5. Another 70 weak scatterers, whose limit is under 5 µΩ·cm, gave 0.8 to 2.3 times, and 34 that were run with spin 0.2 to 1.9. In semimetals and other hosts with few carriers, 46 gave 0.1 to 3.3 times. That leaves out the cases that we call unresolved and ten whose guests lay in another place, and no larger amount was compared. The functionals share these errors, so their spread is no bound on them.", "lab check": "This method narrowly passed its lab check on crystals. r²SCAN (or PBEsol, for three with moments) was off by a factor of 1.32 on average, where our limit for passing is 1.35, against the measured residual resistivities of 21 crystals with 2 to 26% of vacancies or solutes. It gave 0.6 to 1.3 times the measured value, but 3.5 times for one nitride whose perfect crystal is unstable. It put in the right order all ten pairs that differ only in amount, and whose measured values differ by over 20%. None had interstitials or exchanged atoms, and none was of NiAl, TiN, Ru, Mo, Rh or Ir.", "results": {"r²SCAN": {"the residual resistivity, in µΩ·cm": 38.6, "the same from each cell alone, µΩ·cm": [39.4, 37.9, 38.5], "the same from η of 0.2 to 0.6 eV, µΩ·cm": 38.9, "the same for the perfect crystal, which should give zero, µΩ·cm": 0.1, "states at the Fermi level, per eV and atom": 0.9, "the perfect crystal's states there": 0.81}, "PBEsol": {"the residual resistivity, in µΩ·cm": 37.2, "the same from each cell alone, µΩ·cm": [37.4, 37.4, 36.7], "the same from η of 0.2 to 0.6 eV, µΩ·cm": 37.5, "the same for the perfect crystal, which should give zero, µΩ·cm": 0.1, "states at the Fermi level, per eV and atom": 0.96, "the perfect crystal's states there": 0.84}, "LDA": {"the residual resistivity, in µΩ·cm": 36.6, "the same from each cell alone, µΩ·cm": [36.9, 36.8, 36.2], "the same from η of 0.2 to 0.6 eV, µΩ·cm": 36.9, "the same for the perfect crystal, which should give zero, µΩ·cm": 0.1, "states at the Fermi level, per eV and atom": 0.96, "the perfect crystal's states there": 0.84}}, "the methods' range, as % of their mean": 5, "the resistivity over the number of defects for each 100 of all the sites, µΩ·cm": {"r²SCAN": 3.2, "PBEsol": 3.1, "LDA": 3.0}, "each element's rough share of the states at the Fermi level within the atoms' spheres, in r²SCAN, %": {"Ir": 95, "Ag": 5}, "the relaxed cells, in PBEsol": {"density, g/cm³": 21.1, "the perfect crystal's density, g/cm³": 22.6, "swelling over the perfect crystal with as many sites, % by volume (unsure by 0.5 points or more)": 1.7, "the largest principal strain of any cell against the perfect crystal, at equal volumes, % (unsure by up to 2 points)": 0.1, "rms move of the atoms from their sites, Å": 0.05, "shortest and typical distance from an atom of the first element to the nearest of the second, Å": {"Ag–Ag": [2.68, 2.71], "Ag–Ir": [2.68, 2.73], "Ir–Ir": [2.6, 2.66]}}, "the first cell": {"vectors, Å": [[3.862, -9.642, 9.643], [3.86, -7.705, -11.562], [13.504, 5.779, -0.002]], "atoms, Å": [["Ag", 15.45, -13.49, -1.9], ["Ag", 19.32, -9.64, -1.9], ["Ag", 15.44, -11.58, -0.02], ["Ag", 7.68, -5.79, -9.64], ["Ag", 5.81, -9.63, -7.68], ["Ag", 11.57, -3.85, -7.73], ["Ag", 5.8, -11.54, -5.81], ["Ag", 15.41, -5.79, -1.92], ["Ag", 9.69, -13.48, 0.0], ["Ag", 5.78, -7.74, -5.75], ["Ag", 7.73, -9.64, -1.9], ["Ag", 13.52, -9.62, 3.86], ["Ag", 5.78, -5.78, -3.87], ["Ag", 9.65, -3.85, -1.92], ["Ag", 17.35, -3.85, 5.77], ["Ag", 19.26, -7.71, 3.84], ["Ag", 5.81, -3.86, -1.94], ["Ag", 7.7, -1.94, -1.92], ["Ag", 9.66, -0.05, -1.94], ["Ag", 3.85, -7.72, 0.03], ["Ag", 9.65, -1.93, 0.0], ["Ag", 9.63, -7.69, 5.78], ["Ag", 11.57, -5.77, 5.8], ["Ag", 13.51, -3.87, 5.77], ["Ag", 11.6, 3.85, 0.0], ["Ir", 17.38, -3.86, -9.63], ["Ir", 17.32, -5.81, -7.73], ["Ir", 17.36, -7.73, -5.77], ["Ir", 15.41, -11.5, -3.8], ["Ir", 17.36, -9.62, -3.87], ["Ir", 19.3, -7.71, -3.86], ["Ir", 17.39, -11.53, -1.97], ["Ir", 11.57, -5.82, -9.62], ["Ir", 13.6, -3.88, -9.61], ["Ir", 15.42, -1.93, -9.58], ["Ir", 9.64, -9.63, -7.7], ["Ir", 11.59, -7.69, -7.71], ["Ir", 13.53, -5.81, -7.7], ["Ir", 15.44, -3.86, -7.7], ["Ir", 9.65, -11.57, -5.77], ["Ir", 11.59, -9.63, -5.79], ["Ir", 13.51, -7.7, -5.77], ["Ir", 15.45, -5.8, -5.76], ["Ir", 17.26, -3.86, -5.75], ["Ir", 9.66, -13.49, -3.82], ["Ir", 11.58, -11.56, -3.86], ["Ir", 13.5, -9.63, -3.86], ["Ir", 15.43, -7.73, -3.88], ["Ir", 17.37, -5.78, -3.86], ["Ir", 9.61, -15.44, -1.98], ["Ir", 11.61, -13.47, -1.99], ["Ir", 13.45, -11.52, -1.95], ["Ir", 15.46, -9.59, -1.96], ["Ir", 17.36, -7.71, -1.92], ["Ir", 17.37, -9.62, 0.03], ["Ir", 19.3, -7.67, 0.04], ["Ir", 5.75, -7.7, -9.64], ["Ir", 9.54, -3.86, -9.64], ["Ir", 7.78, -7.69, -7.7], ["Ir", 9.66, -5.79, -7.69], ["Ir", 13.55, -1.92, -7.69], ["Ir", 15.42, -0.03, -7.74], ["Ir", 7.83, -9.65, -5.75], ["Ir", 9.64, -7.72, -5.76], ["Ir", 11.59, -5.82, -5.75], ["Ir", 13.53, -3.87, -5.77], ["Ir", 15.46, -1.91, -5.76], ["Ir", 7.74, -11.57, -3.86], ["Ir", 9.69, -9.64, -3.87], ["Ir", 11.59, -7.71, -3.85], ["Ir", 13.48, -5.79, -3.88], ["Ir", 15.42, -3.84, -3.86], ["Ir", 7.72, -13.46, -1.94], ["Ir", 9.67, -11.55, -1.95], ["Ir", 11.55, -9.62, -1.93], ["Ir", 13.49, -7.75, -1.92], ["Ir", 17.39, -3.86, -1.94], ["Ir", 7.75, -15.44, 0.03], ["Ir", 11.62, -11.53, 0.0], ["Ir", 13.48, -9.62, 0.02], ["Ir", 15.42, -7.76, 0.03], ["Ir", 17.38, -5.78, 0.03], ["Ir", 13.46, -11.54, 1.94], ["Ir", 15.47, -9.63, 1.94], ["Ir", 17.34, -7.71, 1.89], ["Ir", 3.81, -7.69, -7.73], ["Ir", 5.76, -5.82, -7.66], ["Ir", 7.76, -3.82, -7.64], ["Ir", 7.78, -5.77, -5.83], ["Ir", 9.65, -3.84, -5.76], ["Ir", 11.62, -1.92, -5.78], ["Ir", 13.48, -0.03, -5.78], ["Ir", 5.78, -9.65, -3.81], ["Ir", 7.77, -7.73, -3.84], ["Ir", 9.64, -5.8, -3.87], ["Ir", 11.6, -3.86, -3.89], ["Ir", 13.51, -1.93, -3.87], ["Ir", 15.45, -0.02, -3.84], ["Ir", 5.75, -11.6, -1.94], ["Ir", 9.68, -7.67, -1.92], ["Ir", 11.62, -5.81, -1.92], ["Ir", 13.47, -3.85, -1.92], ["Ir", 15.4, -1.94, -1.94], ["Ir", 7.7, -11.58, 0.02], ["Ir", 9.67, -9.65, 0.04], ["Ir", 11.58, -7.7, 0.0], ["Ir", 13.48, -5.79, 0.03], ["Ir", 15.41, -3.86, 0.03], ["Ir", 7.72, -13.49, 1.92], ["Ir", 9.64, -11.54, 1.94], ["Ir", 11.55, -9.63, 1.9], ["Ir", 13.52, -7.69, 1.91], ["Ir", 15.44, -5.79, 1.91], ["Ir", 17.36, -3.89, 1.97], ["Ir", 15.49, -7.68, 3.87], ["Ir", 17.33, -5.78, 3.84], ["Ir", 3.82, -5.75, -5.81], ["Ir", 5.77, -3.83, -5.82], ["Ir", 7.68, -1.93, -5.76], ["Ir", 3.79, -7.75, -3.81], ["Ir", 7.75, -3.87, -3.95], ["Ir", 9.67, -1.94, -3.93], ["Ir", 11.64, -0.01, -3.86], ["Ir", 13.51, 1.95, -3.83], ["Ir", 5.79, -7.71, -1.92], ["Ir", 7.75, -5.84, -1.9], ["Ir", 11.67, -1.94, -1.96], ["Ir", 13.5, 0.0, -1.92], ["Ir", 5.78, -9.66, 0.03], ["Ir", 7.71, -7.69, 0.04], ["Ir", 9.66, -5.8, 0.04], ["Ir", 11.64, -3.88, 0.04], ["Ir", 13.49, -1.94, 0.0], ["Ir", 15.4, 0.01, 0.0], ["Ir", 5.8, -11.53, 1.91], ["Ir", 7.73, -9.64, 1.93], ["Ir", 9.65, -7.72, 1.94], ["Ir", 11.57, -5.8, 1.95], ["Ir", 13.5, -3.86, 1.95], ["Ir", 15.4, -1.93, 1.96], ["Ir", 7.72, -11.55, 3.85], ["Ir", 9.65, -9.66, 3.84], ["Ir", 11.58, -7.73, 3.82], ["Ir", 13.54, -5.83, 3.8], ["Ir", 15.44, -3.86, 3.79], ["Ir", 13.5, -7.67, 5.8], ["Ir", 15.43, -5.85, 5.8], ["Ir", 3.81, -3.83, -3.85], ["Ir", 5.75, -1.91, -3.92], ["Ir", 7.68, 0.03, -3.88], ["Ir", 3.82, -5.8, -1.9], ["Ir", 11.61, 1.91, -1.95], ["Ir", 13.53, 3.83, -1.93], ["Ir", 5.81, -5.81, 0.0], ["Ir", 7.68, -3.92, 0.1], ["Ir", 11.63, 0.02, 0.04], ["Ir", 13.54, 1.89, 0.01], ["Ir", 5.81, -7.72, 1.96], ["Ir", 7.71, -5.8, 1.94], ["Ir", 9.64, -3.87, 1.94], ["Ir", 11.6, -1.93, 1.96], ["Ir", 13.52, 0.0, 1.93], ["Ir", 5.81, -9.66, 3.83], ["Ir", 7.68, -7.71, 3.84], ["Ir", 9.62, -5.75, 3.8], ["Ir", 11.54, -3.83, 3.81], ["Ir", 13.51, -1.9, 3.84], ["Ir", 15.43, -0.02, 3.82], ["Ir", 5.81, -11.56, 5.82], ["Ir", 7.68, -9.66, 5.79], ["Ir", 15.44, -1.85, 5.79], ["Ir", 11.59, -7.78, 7.73], ["Ir", 13.55, -5.83, 7.72], ["Ir", 15.43, -3.85, 7.71], ["Ir", 1.96, -3.88, -1.94], ["Ir", 3.85, -1.91, -1.92], ["Ir", 5.76, -0.01, -1.92], ["Ir", 3.83, -3.87, 0.03], ["Ir", 5.77, -1.9, 0.07], ["Ir", 7.65, 0.06, 0.06], ["Ir", 9.66, 1.87, 0.01], ["Ir", 3.86, -5.77, 1.95], ["Ir", 5.78, -3.85, 1.92], ["Ir", 7.69, -1.93, 1.94], ["Ir", 9.65, 0.02, 1.95], ["Ir", 11.58, 1.89, 1.95], ["Ir", 3.86, -7.67, 3.83], ["Ir", 5.81, -5.79, 3.86], ["Ir", 7.72, -3.87, 3.85], ["Ir", 9.64, -1.93, 3.85], ["Ir", 11.56, -0.01, 3.86], ["Ir", 5.83, -7.68, 5.78], ["Ir", 7.7, -5.75, 5.79], ["Ir", 9.62, -3.83, 5.78], ["Ir", 11.55, -1.91, 5.77], ["Ir", 5.81, -9.65, 7.73], ["Ir", 7.7, -7.72, 7.75], ["Ir", 9.61, -5.75, 7.74], ["Ir", 1.93, -1.93, 0.02], ["Ir", 3.87, -0.03, -0.02], ["Ir", 5.78, 1.93, -0.02], ["Ir", 1.94, -3.88, 1.92], ["Ir", 3.87, -1.93, 1.91], ["Ir", 5.79, -0.03, 1.94], ["Ir", 3.93, -3.89, 3.83], ["Ir", 3.89, -5.81, 5.78], ["Ir", 3.88, -7.7, 7.7], ["Ir", 0.05, 0.0, -0.02]]}, "run_times": ["relaxations with the learned potential PET-MAD, and not DFT, 4 runs (208 atoms): 18 to 32 s each on 4 vCPUs (AMD EPYC, Intel Xeon).", "PBEsol relaxation, in VASP, 4 runs (208 atoms): 1,807 to 3,947 s each on 32 vCPUs (AMD EPYC, Intel Xeon).", "r²SCAN single point with optical matrix elements, in VASP, 6 runs (208 atoms): 3,081 to 8,966 s each on 32 vCPUs (AMD EPYC, Intel Xeon).", "PBEsol single point with optical matrix elements, in VASP, 6 runs (208 atoms): 2,370 to 9,848 s each on 32 vCPUs (AMD EPYC, Intel Xeon).", "LDA single point with optical matrix elements, in VASP, 6 runs (208 atoms): 1,721 to 7,201 s each on 32 vCPUs (AMD EPYC, Intel Xeon)."]}